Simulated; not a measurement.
{"material": "HfO2 with Co on 9.38% of the cation sites and compensating vacancies on 4.69% of the O sites, stress-free", "series": ["HfO2 with 3 X on cation sites and 3 anion vacancies, in a cell of 32 formula units, stress-free: the element X changes", "HfO2 with n Co on cation sites and n anion vacancies, in a cell of 32 formula units, stress-free: the number n changes", "Fluorite oxides with 3 Co on cation sites and 3 anion vacancies, in a cell of 32 formula units, stress-free: the host changes"], "method": "Plane-wave PAW DFT in our DFT code, with static nuclei, in a neutral periodic cell of 32 formula units, Hf29Co3O61. Structures were searched with the learned potential PET-MAD, which also proposed the steps, and relaxed on r²SCAN+rVV10's forces at the k-point (¼, ¼, ¼). Values in r²SCAN, PBEsol and LDA are each relaxed again in that functional, on its own lattice, and HSE06's are single points on the r²SCAN+rVV10 structures. Energies, gaps and charges are taken on four k-points that include Γ, after a search for lower electronic states, which also tries spin in the main method, and in the others if the gap is narrow. A gap is between the last filled and the first empty level there, a defect's included. The smooth cutoff is centred at 570 eV, or 510 eV in HSE06. The cell's edges are free and its angles held. The polar phase's long axis is a, its polar and spacer layers alternate along b, and its polar axis is c. Space groups are those of the pure oxides. The starting state was tested for a plateau by relaxing its atoms further, towards 0.001 eV/Å, and then its cell if they moved, and any fall of over 0.5 meV per formula unit was kept. The reversed states and any minimum on a route weren't tested so. The cations are in one fixed quasi-random arrangement. The moments of Co start high and parallel, and there is no Hubbard U. The search for lower states seldom changes that order, though opposed moments can lie lower, and by unlike amounts in different structures. Coordinations are Hoppe's effective ones, with their weighted bond lengths. The dopants' and vacancies' sites aren't searched again in the reversed state, so it can differ in energy. Uniform reversal is a climbing elastic band on which the rows of anions along c are held in step, as is the ions' net shift along a and b. The atoms are otherwise free. A barrier is its top over the starting state. That top wasn't tested for a second unstable direction, so a lower way may lie beside it. The polarisation is half the charge that a reversal moves along c, by Berry phases. Those phases, and the images' and the reversed state's energies, are at (¼, ¼, ¼). The steepest slope is the field along c at which the band's own path would run downhill throughout. Nothing is relaxed in a field, so it only estimates the intrinsic coercive field. Real films switch by nuclei and moving walls, at lower fields. The free path holds no atoms, and its barrier depends on the cell's size. It was searched with PET-MAD, on which its way between the saddles rests. The other methods have only the saddle that is highest in the main one.", "known_errors": ["The checks against measurements give mean differences, for r²SCAN+rVV10 unless another method is named. Our marks were set beforehand. A value's is in brackets, and changes between compositions or stresses have to be within 50% of their size, with 80% going the right way.", "The polarisation by the tetragonal route, against spontaneous ones inferred from Y-doped HfO2 films: 12% off on 3 values (mark 20%). This met our marks.", "That polarisation, against √3 times the remanent one of (111) HfO2 films with Ce, Y or Zr: 2.1 times as large on 5 values (mark 20%); the changes are 46% off; 2 of 2 go the right way. This missed our marks. A remanent value counts only the part of a film that is polar and switches.", "The steepest slope of a uniform reversal's energy against its polarisation, on the route where it's least, against the coercive fields along c of (111) HfO2 films with Ce, Y or Zr: 7.7 times as large on 5 values (mark 50%). This missed our marks. Films switch by nuclei and moving walls.", "Barriers have no measured values. Other dopants weren't checked, nor the effects of vacancies or strain.", "VASP's r²SCAN+rVV10 differs by 4% on 22 barriers (of 74 meV per formula unit on average).", "In undoped crystals, on 24 barriers (of 106 meV per formula unit on average), the differences from the RPA are 5% for r²SCAN+rVV10, 7% for r²SCAN, 5% for PBEsol, 9% for LDA and 12% for HSE06.", "The free path is searched twice, the second time harder, and the lower sound one is kept. ", "Our DFT code warns that the Berry phases' mesh is coarse, but 2×2×4 k-points changed 15 polarisations by 0.3% at most.", "Another quasi-random arrangement of the dopants changed 48 uniform barriers by 11% on average, and 37 meV per formula unit at most."], "starting_state": {"r²SCAN+rVV10": {"a_b_c_A": [5.189, 5.018, 5.046], "volume_per_cation_site_A3": 32.84, "by_element": {"Co": {"coordination": 5.2, "bond_A": 2.098, "bader_charge_e": 1.37}, "Hf": {"coordination": 6.5, "bond_A": 2.119, "bader_charge_e": 2.72}, "O": {"coordination": 3.4, "bond_A": 2.118, "bader_charge_e": -1.36}}, "mean_anion_shifts_from_fluorite_A": {"tetragonal_along_a": 0.304, "polar_along_c": 0.236, "antipolar_along_c": 0.243}, "moment_muB": 9.0}, "gap_eV": {"r²SCAN+rVV10": 1.35, "HSE06": 3.76}}, "uniform_reversal": {"by the tetragonal structure": {"motion": "The threefold oxygens go back through their fluorite sites, and the same layers end polar.", "barrier_meV_per_formula_unit": {"r²SCAN+rVV10": 21.5, "r²SCAN": 22.2, "HSE06": 20.1}, "polarisation_uC_per_cm2": {"r²SCAN+rVV10": 42.3, "r²SCAN": 41.3}, "no_polarisation": {"PBEsol": "The gap falls under 0.15 eV on this route.", "LDA": "The gap falls under 0.15 eV on this route."}, "steepest_slope_as_a_field_there_and_back_MV_per_cm": {"r²SCAN+rVV10": [7.9, 5.3], "r²SCAN": [7.9, 5.7]}, "reversed_state's_energy_meV_per_formula_unit": {"r²SCAN+rVV10": 16.7, "r²SCAN": 15.6, "PBEsol": 6.9, "LDA": 1.6}, "r²SCAN+rVV10": {"band": "It began as a straight one by the undistorted tetragonal structure, since a band by way of the relaxed tetragonal minimum was higher.", "anions'_mean_travel_against_the_cations_A": 0.467, "effective_charge_of_an_anion_over_that_travel_e": -1.95, "images": {"charge_switched_uC_per_cm2": [0.0, 5.4, 11.8, 20.4, 26.5, 35.0, 43.4, 51.2, 60.8, 70.2, 78.1, 80.9, 84.6], "energy_meV_per_formula_unit": [0.0, 4.5, 14.6, 21.4, 18.7, 9.9, 4.5, 6.8, 15.5, 19.4, 21.6, 19.6, 16.7], "largest_force_left_eV_per_A": 0.07}}, "top": {"r²SCAN+rVV10": {"a_b_c_A": [5.172, 5.038, 5.046], "volume_per_cation_site_A3": 32.87, "by_element": {"Co": {"coordination": 5.1, "bond_A": 2.087, "bader_charge_e": 1.37}, "Hf": {"coordination": 6.5, "bond_A": 2.12, "bader_charge_e": 2.72}, "O": {"coordination": 3.4, "bond_A": 2.119, "bader_charge_e": -1.36}}, "mean_anion_shifts_from_fluorite_A": {"tetragonal_along_a": 0.28, "polar_along_c": -0.189, "antipolar_along_c": -0.174}, "moment_muB": 9.0}, "gap_eV": {"r²SCAN+rVV10": 1.29, "HSE06": 3.77}}}, "with the layers changing roles": {"motion": "The spacer layers turn polar as the polar ones turn into spacers. Halfway is the Pbcn structure, or the tetragonal one where the antipolar shift vanishes.", "no_band_to_a_reversed_state": "In r²SCAN+rVV10 the reversed state relaxed to a structure nearer to the tetragonal phase. It ended 0.26 Å rms from the pure tetragonal phase, with 0 atoms over 0.7 Å from its sites, and 13% of the way to the antipolar phase."}, "across the cation planes": {"motion": "The threefold oxygens go on through a plane of cations, by the Pbcm structure. That moves charge the opposite way to the other two routes.", "no_band_to_a_reversed_state": "In r²SCAN+rVV10 the reversed state relaxed to a structure nearer to the tetragonal phase. It ended 0.38 Å rms from the pure tetragonal phase, with 5 atoms over 0.7 Å from its sites, and 35% of the way to the polar phase."}}, "lowest_free_path_found": {"search": "PET-MAD relaxed 6 paths, towards 1 reversed state. The one that was kept, by its r²SCAN+rVV10 top, began as the route by the tetragonal structure, taken as a moving front. It has 3 high summits in PET-MAD, of which r²SCAN+rVV10 refined 1.", "barrier_meV_per_formula_unit": {"r²SCAN+rVV10": 19.2, "r²SCAN": 18.7, "PBEsol": 13.0, "LDA": 7.8, "HSE06": 17.9}, "PET-MAD": {"deepest_well_on_the_way_under_both_polar_states_meV_per_formula_unit": 12}, "r²SCAN+rVV10": {"barrier_eV_per_cell": 0.61, "barrier_over_the_lowest_uniform_one": 0.89, "rows_of_oxygen_at_the_top": {"under a fifth of the way": 0, "on their way": 1, "over four fifths of the way": 7}}, "top": {"r²SCAN+rVV10": {"a_b_c_A": [5.176, 5.034, 5.047], "volume_per_cation_site_A3": 32.87, "by_element": {"Co": {"coordination": 5.0, "bond_A": 2.08, "bader_charge_e": 1.36}, "Hf": {"coordination": 6.5, "bond_A": 2.12, "bader_charge_e": 2.72}, "O": {"coordination": 3.4, "bond_A": 2.118, "bader_charge_e": -1.36}}, "mean_anion_shifts_from_fluorite_A": {"tetragonal_along_a": 0.286, "polar_along_c": -0.196, "antipolar_along_c": -0.183}, "moment_muB": 9.0}, "gap_eV": {"r²SCAN+rVV10": 1.12, "HSE06": 3.58}}}, "changes": {"from": "HfO2, stress-free", "the barrier to uniform reversal by the tetragonal structure, in meV per formula unit": {"r²SCAN+rVV10": -64.1, "r²SCAN": -62.4, "HSE06": -60.1, "methods_agree_on_the_sign": "yes"}, "the barrier on the lowest free path found, in meV per formula unit": {"r²SCAN+rVV10": -41.7, "r²SCAN": -46.7, "PBEsol": -47.0, "LDA": -51.9, "methods_agree_on_the_sign": "yes", "note": "The two paths lead to different reversed states, by different routes, which the methods can rank differently."}, "the polarisation that reverses by the tetragonal structure, in μC/cm²": {"r²SCAN+rVV10": -11.6, "r²SCAN": -10.9, "methods_agree_on_the_sign": "yes among these, but there is no value in PBEsol and LDA"}}, "r²SCAN+rVV10_structure_at_the_top_by_the_tetragonal_structure": {"cell_A": [[10.344, 0.0, 0.0], [0.0, 10.075, 0.0], [0.0, 0.0, 10.091]], "fractional_positions": {"Co": "0.9799 0.0033 0.0254; 0.2467 0.4995 0.2712; 0.4981 0.5064 0.5453", "Hf": "0.9915 0.0102 0.5204; 0.9951 0.2405 0.2609; 0.0116 0.2454 0.7737; 0.9916 0.5077 0.0343; 0.9932 0.5131 0.5306; 0.0155 0.7466 0.2748; 0.0138 0.7461 0.7853; 0.2489 0.0089 0.2696; 0.2594 0.0039 0.7786; 0.2245 0.2291 0.0158; 0.2563 0.2450 0.5328; 0.2658 0.5107 0.7818; 0.2328 0.7429 0.0339; 0.2337 0.7535 0.5320; 0.4839 0.0101 0.0235; 0.4876 0.9997 0.5301; 0.5031 0.2440 0.2856; 0.5051 0.2578 0.7767; 0.5023 0.5161 0.0259; 0.5219 0.7388 0.2726; 0.5145 0.7429 0.7733; 0.7620 0.0081 0.2771; 0.7685 0.0100 0.7783; 0.7293 0.2392 0.0286; 0.7342 0.2422 0.5322; 0.7653 0.5055 0.2825; 0.7678 0.5086 0.7774; 0.7430 0.7502 0.0246; 0.7370 0.7442 0.5297", "O": "0.1249 0.1104 0.1509; 0.1142 0.1493 0.3971; 0.1423 0.1114 0.6475; 0.1087 0.1109 0.9002; 0.1107 0.3629 0.1326; 0.0930 0.3532 0.5970; 0.1682 0.3508 0.8621; 0.1378 0.6129 0.1577; 0.1297 0.6157 0.4057; 0.1381 0.6109 0.6588; 0.1163 0.6094 0.9099; 0.0784 0.8479 0.1133; 0.1563 0.8716 0.3761; 0.0757 0.8496 0.6149; 0.1817 0.8408 0.8600; 0.3742 0.1557 0.1492; 0.3617 0.1117 0.4018; 0.3924 0.1390 0.6502; 0.3580 0.1346 0.8997; 0.3513 0.3669 0.3653; 0.3466 0.3857 0.6478; 0.4052 0.3886 0.9056; 0.3881 0.6130 0.1668; 0.3830 0.6454 0.6378; 0.3699 0.6417 0.9038; 0.3261 0.9063 0.1110; 0.4002 0.8457 0.3802; 0.3227 0.9092 0.6119; 0.4303 0.9062 0.8522; 0.6227 0.1077 0.1522; 0.6074 0.1081 0.4014; 0.6367 0.1061 0.6508; 0.6073 0.1188 0.9002; 0.5618 0.3541 0.1262; 0.6719 0.3457 0.3613; 0.5855 0.3492 0.6180; 0.6636 0.3644 0.8748; 0.6500 0.6089 0.1488; 0.6018 0.6030 0.4011; 0.6451 0.6137 0.6553; 0.6164 0.6150 0.8993; 0.5677 0.8416 0.1035; 0.6686 0.8490 0.3609; 0.5760 0.8445 0.6098; 0.6766 0.8515 0.8585; 0.8716 0.1402 0.1469; 0.8607 0.1444 0.3981; 0.8920 0.1419 0.6448; 0.8554 0.1581 0.8915; 0.8356 0.3922 0.1187; 0.9438 0.4093 0.3574; 0.8355 0.4009 0.6118; 0.9295 0.4073 0.8617; 0.8912 0.6385 0.1515; 0.8634 0.6413 0.4015; 0.8905 0.6460 0.6513; 0.8669 0.6411 0.9027; 0.8200 0.8998 0.1174; 0.9205 0.9061 0.3591; 0.8259 0.9084 0.6042; 0.9250 0.9052 0.8580"}}, "run_times": ["tighter r²SCAN+rVV10 relaxations of the phases in our DFT code, 15 runs (93 atoms): 227 to 902 s each on 8 vCPUs (AMD EPYC, Intel Xeon).", "one route's r²SCAN+rVV10 relaxations and elastic bands in our DFT code, with starts and steps from PET-MAD, 4 runs (93 atoms): 1,501 to 5,068 s each on 8 vCPUs (AMD EPYC, Intel Xeon).", "a search for paths with PET-MAD, and its r²SCAN+rVV10 saddles in our DFT code, 2 runs (93 atoms): 763 to 1,598 s each on 16 vCPUs (Intel Xeon).", "r²SCAN+rVV10 single points in our DFT code, with a search for lower electronic states and Bader charges (93 atoms): 3,998 s on 8 vCPUs (Intel Xeon).", "the phases, bands and saddle relaxed again in r²SCAN, in our DFT code, with steps from PET-MAD (93 atoms): 4,540 s on 8 vCPUs (Intel Xeon).", "tighter r²SCAN relaxations of the phases in our DFT code (93 atoms): 3,306 s on 8 vCPUs (Intel Xeon).", "r²SCAN single points in our DFT code, with a search for lower electronic states (93 atoms): 11,238 s on 8 vCPUs (Intel Xeon).", "the phases, bands and saddle relaxed again in PBEsol, in our DFT code, with steps from PET-MAD (93 atoms): 4,928 s on 8 vCPUs (Intel Xeon).", "tighter PBEsol relaxations of the phases in our DFT code (93 atoms): 762 s on 8 vCPUs (AMD EPYC).", "PBEsol single points in our DFT code, with a search for lower electronic states (93 atoms): 1,878 s on 8 vCPUs (Intel Xeon).", "the phases, bands and saddle relaxed again in LDA, in our DFT code, with steps from PET-MAD (93 atoms): 5,444 s on 8 vCPUs (Intel Xeon).", "tighter LDA relaxations of the phases in our DFT code (93 atoms): 678 s on 8 vCPUs (Intel Xeon).", "LDA single points in our DFT code, with a search for lower electronic states (93 atoms): 1,505 s on 8 vCPUs (Intel Xeon).", "HSE06 single points in our DFT code, with a search for lower electronic states (93 atoms): 11,804 s on 16 vCPUs (AMD EPYC).", "r²SCAN+rVV10 single points in our DFT code, with a search for lower electronic states and Berry phases (93 atoms): 10,409 s on 8 vCPUs (Intel Xeon).", "r²SCAN single points in our DFT code, with a search for lower electronic states and Berry phases (93 atoms): 4,405 s on 8 vCPUs (Intel Xeon).", "PBEsol single points in our DFT code, with a search for lower electronic states and Berry phases (93 atoms): 1,984 s on 8 vCPUs (Intel Xeon).", "LDA single points in our DFT code, with a search for lower electronic states and Berry phases (93 atoms): 1,437 s on 8 vCPUs (Intel Xeon).", "r²SCAN+rVV10 single points in our DFT code, with a search for lower electronic states, 2 runs (93 atoms): 2,619 to 2,978 s each on 8 vCPUs (Intel Xeon)."]}